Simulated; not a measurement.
{"formula": "BaAg2NiF6", "space_group": "P2_1/c", "property": "band gap", "method": {"name": "HSE06, without phonons or spin–orbit coupling", "program": "dft", "known_error": "In our tests on 44 magnetic insulators of 3d metals, HSE06 missed the measured gap, mostly an edge of absorption, by 0.7 eV on average, and was usually too wide."}, "notes": ["The least direct gap is taken within one spin.", "Excitations within a partly filled d shell can absorb light far below this gap.", "Coordinates of k are in the reciprocal axes of the conventional cell.", "The remaining notes are on the crystal's structure and ground state.", "r²SCAN+U can choose the wrong magnetic order, or give one to a crystal that really has none."], "caution": "The crystal's structure or ground state is in some doubt; see the notes after the results.", "structure": {"cell": {"a": 5.847, "b": 6.128, "c": 10.158, "beta": 123.03}, "sites": [["Ag", "4e", 0.2766, 0.0671, 0.7528], ["Ba", "2a", 0, 0, 0], ["Ni", "2d", 0.5, 0, 0.5], ["F", "4e", 0.1511, 0.0819, 0.2907], ["F", "4e", 0.2903, 0.6601, 0.0697], ["F", "4e", 0.4413, 0.2234, 0.0861]], "relaxed_in": "r²SCAN+U (U = 2.4 eV on Ni)", "starting_structure": "a calculated one from the Alexandria database"}, "values": {"band_gap_eV": 4.0, "gap_type": "indirect, but nearly direct", "valence_top_at": "zone-boundary point k = (0.5, 0, 0)", "conduction_bottom_at": "Γ", "least_direct_gap_eV": 4.02, "least_direct_gap_at": "Γ", "sizes_of_the_largest_moments_within_atomic_spheres_μB": {"Ni": 1.75}}, "ground_state": {"method": "r²SCAN+U", "program": "dft", "energy_above_hull_meV_per_atom": 77, "band_gap_eV": 2.56, "magnetic_order": "ferromagnetic", "kind_of_order_is_decided_in_this_method": false}, "notes_on_the_results": {"notes": ["Both edges belong to the majority spin.", "The remaining notes are on the crystal's structure and ground state.", "The magnetic order is undecided, since the lowest states are too close to rank with confidence."]}, "run_times": {"this_property": ["HSE06 single point with band energies (20 atoms, 24 k-points, bands at 4 k-points, spin-polarised): 50 s on 16 vCPUs (AMD EPYC)."]}}